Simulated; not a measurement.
{"formula": "YbTcSi2O7", "space_group": "C2", "property": "effective masses", "method": {"name": "r²SCAN without spin–orbit coupling or phonons, as the bare bands' conductivity masses, averaged over each edge's carriers at 300 K", "program": "The DFT code and BoltzTraP2 26.3.1"}, "notes": ["A carrier's mass is the harmonic mean over directions.", "The distance to the next band is the least at one k-point, among the states within 0.1 eV of the edge.", "Spin–orbit coupling on its heavy atoms can change the masses markedly.", "The moments are held in their order, which a real crystal may have lost at 300 K. Another order, even of nearly the same energy, can halve or double a heavy mass.", "Values are capped at 50 mₑ. A heavier mass is only rough, and the interpolation's noise can make it far too light.", "The remaining notes are on the crystal's structure and ground state.", "r²SCAN binds trivalent Yb too weakly, by about 0.6 eV for each Yb atom beyond its usual error, and divalent YbCl₂ by 0.4, in our tests against measurement. It also puts Yb's filled 4f levels too high, which narrows the gap of a compound of divalent Yb or closes it.", "Beside the open 4f shell of trivalent Ce, Eu or Yb, the gap in r²SCAN usually opens at the 4f levels, and was 4 to 8 times too narrow in our tests on five oxides.", "r²SCAN can choose the wrong magnetic order, or give one to a crystal that really has none."], "caution": "Some of these results are doubtful; see the notes after them.", "values": {"electron_mass_mₑ": 25, "electron_masses_by_direction_mₑ": {"along b": 17, "at 19° from [101]": 22, "at 2° from [10−1]": "over 50"}, "electron_density_of_states_mass_mₑ": 13, "effective_density_of_conduction_states_at_300_K_per_cm3": 1.2e+21, "distance_to_the_next_conduction_band_of_its_spin_eV": 0.55, "hole_mass_mₑ": "over 50", "hole_masses_by_direction_mₑ": {"along [101]": "over 50", "along b": "over 50", "at 20° from [10−1]": "over 50"}, "hole_density_of_states_mass_mₑ": 29, "effective_density_of_valence_states_at_300_K_per_cm3": 3.8e+21, "distance_to_the_next_valence_band_of_its_spin_eV": 0.35}, "structure": {"cell": {"a": 6.719, "b": 8.471, "c": 4.653, "beta": 100.6}, "sites": [["Yb", "2a", 0, 0, 0], ["Tc", "2a", 0, 0.6196, 0], ["Si", "4c", 0.2149, 0.2888, 0.4165], ["O", "2b", 0, 0.2296, 0.5], ["O", "4c", 0.1252, 0.7979, 0.2768], ["O", "4c", 0.1993, 0.4525, 0.2356], ["O", "4c", 0.2325, 0.642, 0.785]], "relaxed_in": "r²SCAN", "starting_structure": "a calculated one from the Open Quantum Materials Database"}, "ground_state": {"method": "r²SCAN", "program": "dft", "energy_above_hull_meV_per_atom": 72, "magnetic_order": "antiferromagnetic"}, "notes_on_the_results": {"notes": ["Electrons: 16.6 mₑ along b, 21.9 at 19° from [101] and 79 at 2° from [10−1], with a harmonic mean of 25.3. Their density-of-states mass, with all bands and valleys, is 12.9 mₑ. At the edge's own wavevector, the next band of its spin lies 0.60 eV higher. Among the states within 0.1 eV of the edge, that vertical distance falls to about 0.55 eV.", "Holes: 110 mₑ along [101], 130 along b and 260 at 20° from [10−1], with a harmonic mean of 140. Their density-of-states mass, with all bands and valleys, is 28.6 mₑ. At the edge's own wavevector, the next band of its spin lies 0.40 eV lower. Among the states within 0.1 eV of the edge, that vertical distance falls to about 0.35 eV.", "The gap of these bands, 0.25 eV, is well under HSE06's, 1.03, but HSE06 can overstate the gaps of such compounds, so either may be the nearer.", "The real crystal may be a metal, without these band edges.", "The magnetic cell is twice as large as the crystal's primitive cell. That folds the bands, so the next band can be the same one, brought from another wavevector."], "on_the_method": {"known_error": "We have no test on magnets or on bands as narrow as its electrons' and holes', whose masses depend strongly on the functional, and whose real carriers often hop as small polarons."}}, "run_times": {"this_property": ["r²SCAN single point with band energies, 5 runs (22 atoms, 192 k-points, spin-polarised): from 38 s (bands at 1 k-point) to 2.6 min (bands at 320 k-points) on 16 vCPUs (Intel Xeon), summing to 7.4 min.", "BoltzTraP2, band interpolation and Boltzmann transport (22 atoms, 8 bands, 68 irreducible k-points): 5 s on 4 vCPUs (AMD EPYC).", "Together these used 2.0 vCPU-hours."]}}